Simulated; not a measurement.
{"property": "hyperfine couplings of a paramagnetic defect, as ESR and ENDOR would see them", "host": "hafnon, HfSiO₄", "formula": "HfSiO4", "defect": "N on a site of O next to Ti on a site of Hf", "symbol": "N_O–Ti_Hf", "charge": 0, "spin_S": "1/2", "method": "Every coupling is calculated by DFT, and not measured, in the plane-wave PAW program VASP 6.6.1 (a patched build), with the tensors as in Szász, Hornos, Marsman and Gali (Phys. Rev. B 88, 075202). Each is under its method's name: the screened hybrid HSE06; DD-PBE0, an unscreened hybrid with a share of 1/ε∞ = 0.269 of exact exchange (with ε∞ from r²SCAN in our DFT code); the meta-GGA r²SCAN; or the GGA PBEsol. With less exact exchange a trapped carrier tends to spread further. The cell has 180 sites, on r²SCAN's lattice from our DFT code, with the Γ point alone, a cutoff of 400 eV and the PAW files Hf_sv, N, O, Si_GW and Ti_sv. The starting structure and the spin came from an earlier search over sites, shapes and spins, in r²SCAN and HSE06 in our DFT code. HSE06 relaxed it at that spin, aiming at forces under 0.05 eV/Å. Each method was then made self-consistent at that one structure and spin, from HSE06's orbitals. The contact term includes VASP's perturbative term for the core's polarisation at N, O and Ti, which VASP finds with a GGA's potential in every method. It leaves out the frozen core's polarisation at Hf and Si. No quadrupole coupling is given for Hf, as the field gradient there depends too much on the PAW file or on spin–orbit coupling. The calculation is scalar-relativistic, with no spin–orbit coupling, and so has no g shift and no orbital term. It has no vibrations either. Nuclear spins, moments and abundances are from EasySpin's table, after Stone (IAEA INDC(NDS)-0658 and 0650).", "lab_check": "For nuclei other than transition-metal guests' own, the method passed its check against 73 measured couplings of 45 centres: HSE06's median error in a coupling's size was 7%, with 65 within 30%. DD-PBE0's was 7%, r²SCAN's 10% and PBEsol's 19%. HSE06's median error in 16 measured quadrupole couplings' sizes was 8%, and 58 of 71 centres had the point group of their source's model. Signs weren't checked, and many of the measured values were read from abstracts or from others' tables. Another 8 measured centres have no finished calculation.", "known_error": "In tests in HSE06 on a few centres, the largest coupling of the atom with the most spin changed by up to 7% in a cell twice as large (5 centres, in SiC, AlN, Si₃N₄ and HfO₂), by up to 3% with a higher cutoff and finer grids (9 centres), and by under 1% when relaxed further (10). In the first two of those tests, weaker couplings changed by up to 11% and 6%. All of those were at the Γ point. For five more centres in smaller cells of InGaZnO₄, In₂O₃ and ZnO, three of them at a mean-value point, the higher cutoff and finer grids changed none by over 4%. In narrower gaps the spin reaches further, and the errors are larger: for Se⁺ in Si, in PBEsol, 512 sites on a mesh changed the nearest Si's coupling by about 20%, and a weaker one by over a factor of two. Each PAW file was tested on a few small radicals or free ions, against all-electron X2C in PySCF in the same functional, with the coupling's operator by our own code. Each isotope below has VASP's error in a for the worst test with s-like spin, and for the worst with pure p or d spin, whose a comes from polarisation alone, where there was such a test. Those errors are percentages of the all-electron HSE06 value, and a positive one lies on the side away from zero. With p or d spin, much of r²SCAN's and PBEsol's difference from HSE06 in a is this error in the core's treatment, so b and the atoms' spins compare the functionals more fairly. The field gradients weren't tested in that way. Quadrupole couplings of B, Zn, Ga, Ge and In may be somewhat off. Searching 61 defects again, with three times the random moves, found a lower state at 7 of their 183 stable charges (4%).", "definitions": "Couplings are for H = S·A·I, with the state's whole spin S, and include the sign of the isotope's magnetic moment. The isotropic part a is the contact term. The axial part b is half of the dipolar principal value of largest size, so an axial tensor has a + 2b along its axis and a − b across it. At g = 2, 28.0 MHz splits a line by 1 mT. Vzz is the electric field gradient's principal value of largest size, and η is |Vxx − Vyy|/|Vzz|. In the methods other than HSE06, b and Vzz are from the principal values whose axes lie nearest to HSE06's. An atom's spin is the net spin, in electrons, of all the space that is nearer to it than to any other atom, so a vacancy's is shared among its neighbours. The parts by angular momentum are those within its PAW sphere, which misses much of a diffuse orbital and can take in some of a neighbour's. Places are in Å from the defect's middle. They and the axes are in the Cartesian frame of the primitive cell below. A small v is a vacancy.", "structure_in_HSE06": {"in_words": "One N lies on a 3-fold site of O, with 1 Si at 1.73 Å, 1 Ti at 2.06 Å and 1 Hf at 2.31 Å. One Ti lies on an 8-fold site of Hf, with 7 O at 2.01 to 2.27 Å and 1 N at 2.06 Å. Those two atoms are 2.06 Å apart.", "atoms_as_element_x_y_z_spin": ["N 0.00 -1.01 -0.22 0.87", "Ti 0.00 1.01 0.22 -0.02", "Si 0.00 -2.33 -1.34 0.01", "O 0.00 2.97 -0.23 0.00", "O -1.98 0.95 0.61 0.01", "O 1.99 0.95 0.61 0.01", "O 0.00 2.16 2.07 0.00", "O -1.21 0.98 -1.69 0.01", "O 1.21 0.98 -1.69 0.01", "O 0.00 -0.25 2.11 0.00", "Hf 0.00 -2.31 1.69 -0.01", "O 0.00 -3.53 -0.23 0.01", "O 1.22 -2.35 -2.40 0.01", "O -1.22 -2.35 -2.40 0.01", "O -2.07 -2.32 1.25 0.02", "O 2.07 -2.33 1.25 0.02", "Si 0.00 0.97 3.17 0.00"]}, "spin_on_all_atoms_by_element": {"HSE06": {"Hf": -0.01, "N": 0.88, "O": 0.14, "Si": 0.01, "Ti": -0.02}, "DD-PBE0": {"Hf": -0.01, "N": 0.88, "O": 0.14, "Si": 0.01, "Ti": -0.02}, "r²SCAN": {"Hf": -0.01, "N": 0.85, "O": 0.17, "Si": 0.01, "Ti": -0.02}, "PBEsol": {"Hf": -0.01, "N": 0.78, "O": 0.22, "Si": 0.01, "Ti": -0.02}}, "isotopes": {"¹⁴N": {"I": "1", "γ/2π_MHz/T": 3.078, "Q_barn": 0.02044, "natural_abundance_percent": 99.632, "tests_on_radicals": {"with s-like spin": {"all_electron_a_in_HSE06_MHz": 127, "VASP's_error_percent": {"HSE06": 2, "r²SCAN": 13, "PBEsol": 5}}, "with pure p spin": {"all_electron_a_in_HSE06_MHz": 26.2, "VASP's_error_percent": {"HSE06": 6, "r²SCAN": 67, "PBEsol": 22}}, "VASP's_error_in_b_in_HSE06_percent": 3}}, "⁴⁷Ti": {"I": "5/2", "γ/2π_MHz/T": -2.404, "Q_barn": 0.302, "natural_abundance_percent": 7.44, "tests_on_radicals": {"with pure d spin": {"all_electron_a_in_HSE06_MHz": 54.8, "VASP's_error_percent": {"HSE06": 21, "r²SCAN": -7}}, "with s-like spin": {"all_electron_a_in_HSE06_MHz": -40.1, "VASP's_error_percent": {"HSE06": -18, "r²SCAN": 28, "PBEsol": -20}}, "VASP's_error_in_b_in_HSE06_percent": 6}}, "²⁹Si": {"I": "1/2", "γ/2π_MHz/T": -8.465, "natural_abundance_percent": 4.6832, "tests_on_radicals": {"with s-like spin": {"all_electron_a_in_HSE06_MHz": -416, "VASP's_error_percent": {"HSE06": 1, "r²SCAN": -5, "PBEsol": 2}}, "with pure p spin": {"all_electron_a_in_HSE06_MHz": -145, "VASP's_error_percent": {"HSE06": 3, "r²SCAN": -15, "PBEsol": 8}}, "VASP's_error_in_b_in_HSE06_percent": -1}}, "¹⁷⁷Hf": {"I": "7/2", "γ/2π_MHz/T": 1.728, "Q_barn": 3.37, "natural_abundance_percent": 18.6, "tests_on_radicals": {"with pure d spin": "none", "with s-like spin": {"all_electron_a_in_HSE06_MHz": 511, "VASP's_error_percent": {"HSE06": 10, "r²SCAN": 10, "PBEsol": 12}}, "VASP's_error_in_b_in_HSE06_percent": -7}}, "¹⁷O": {"I": "5/2", "γ/2π_MHz/T": -5.774, "Q_barn": -0.0256, "natural_abundance_percent": 0.038, "tests_on_radicals": {"with s-like spin": {"all_electron_a_in_HSE06_MHz": -275, "VASP's_error_percent": {"HSE06": 3, "r²SCAN": 15, "PBEsol": 6}}, "with pure p spin": {"all_electron_a_in_HSE06_MHz": -58.8, "VASP's_error_percent": {"HSE06": 5, "r²SCAN": 69, "PBEsol": 19}}, "VASP's_error_in_b_in_HSE06_percent": 2}}}, "about_the_shells": "No symmetry was imposed on the runs. The approximate point group has those of the crystal's operations that keep the nearby atoms within 0.07 Å (0.2 Å in a flexible network, if its bonds match), and the main spins and their couplings within 15%, in HSE06 or on a mesh if one was run. Spins and tensors are averaged over it, since the supercell and its k-point often have less symmetry than the defect. Where they split like nuclei by more than that, the group found is too low. A shell is the nuclei of one element that lie about as far from the defect's middle and whose principal values match within about 5% of the largest, by symmetry or by chance. Its values are their mean, and its place, neighbours and axis are those of one of them. Only the defect's own atoms, those with the most spin and the most strongly coupled are given, and none that lies nearly as close to the defect's image in the next cell. The values are for one frozen structure, whose spin can be gathered on fewer atoms than ESR finds. A real centre that hops or tunnels between like distortions shows their average, and one on another of the host's sites may differ.", "approximate_point_group": "Cs", "shells": [{"nucleus": "¹⁴N", "count": 1, "role": "the defect's own and the one with the most spin in HSE06", "place_Å": "0.00 -1.01 -0.22", "neighbours": "1 Si at 1.73 Å, 1 Ti at 2.06 Å and 1 Hf at 2.31 Å", "spin_on_each_atom": {"HSE06": 0.875, "DD-PBE0": 0.879, "r²SCAN": 0.855, "PBEsol": 0.783}, "spin_in_its_sphere_in_HSE06": {"s": 0.02, "p": 0.547}, "isotropic_a_MHz": {"HSE06": 26.3, "DD-PBE0": 26.7, "r²SCAN": 50.7, "PBEsol": 18.9}, "core's_part_of_a_in_HSE06_MHz": -39.4, "axial_b_MHz": {"HSE06": 38.6, "DD-PBE0": 38.7, "r²SCAN": 38.4, "PBEsol": 34.6}, "principal_values_in_HSE06_MHz": [103, -13.2, -11.5], "axis_of_b_in_HSE06": "1.00 0.00 0.00", "quadrupole_coupling_eQVzz/h_MHz": {"HSE06": 5.62, "DD-PBE0": 5.65, "r²SCAN": 5.53, "PBEsol": 5.21}, "η_in_HSE06": 0.4}, {"nucleus": "⁴⁷Ti", "count": 1, "role": "the defect's own", "place_Å": "0.00 1.01 0.22", "from_the_nearest_atom_with_the_most_spin_Å": 2.06, "neighbours": "7 O at 2.01 to 2.27 Å and 1 N at 2.06 Å", "spin_on_each_atom": {"HSE06": -0.022, "DD-PBE0": -0.022, "r²SCAN": -0.025, "PBEsol": -0.016}, "spin_in_its_sphere_in_HSE06": {"s": -0.002, "p": -0.002, "d": -0.023}, "isotropic_a_MHz": {"HSE06": 4.25, "DD-PBE0": 4.37, "r²SCAN": 6.87, "PBEsol": 3.4}, "core's_part_of_a_in_HSE06_MHz": -1.54, "axial_b_MHz": {"HSE06": -0.39, "DD-PBE0": -0.39, "r²SCAN": -0.38, "PBEsol": -0.33}, "principal_values_in_HSE06_MHz": [4.81, 4.47, 3.48], "axis_of_b_in_HSE06": "1.00 0.00 0.00", "quadrupole_coupling_eQVzz/h_MHz": {"HSE06": 35.5, "DD-PBE0": 35.7, "r²SCAN": 37.3, "PBEsol": 36.8}, "η_in_HSE06": 0.71}, {"nucleus": "²⁹Si", "count": 1, "place_Å": "0.00 -2.33 -1.34", "from_the_nearest_atom_with_the_most_spin_Å": 1.73, "neighbours": "3 O at 1.62 to 1.63 Å and 1 N at 1.73 Å", "spin_on_each_atom": {"HSE06": 0.015, "DD-PBE0": 0.015, "r²SCAN": 0.011, "PBEsol": 0.014}, "spin_in_its_sphere_in_HSE06": {"s": -0.004, "p": -0.004, "d": 0.009}, "isotropic_a_MHz": {"HSE06": 32.5, "DD-PBE0": 32.8, "r²SCAN": 34.1, "PBEsol": 29.0}, "axial_b_MHz": {"HSE06": 1.14, "DD-PBE0": 1.15, "r²SCAN": 1.04, "PBEsol": 1.06}, "principal_values_in_HSE06_MHz": [34.8, 31.6, 31.1], "axis_of_b_in_HSE06": "0.00 0.89 -0.46"}, {"nucleus": "¹⁷⁷Hf", "count": 1, "place_Å": "0.00 -2.31 1.69", "from_the_nearest_atom_with_the_most_spin_Å": 2.31, "neighbours": "7 O at 2.10 to 2.28 Å and 1 N at 2.31 Å", "spin_on_each_atom": {"HSE06": -0.009, "DD-PBE0": -0.009, "r²SCAN": -0.011, "PBEsol": -0.009}, "spin_in_its_sphere_in_HSE06": {"p": -0.001, "d": -0.01}, "isotropic_a_MHz": {"HSE06": -16.1, "DD-PBE0": -16.3, "r²SCAN": -16.8, "PBEsol": -14.1}, "axial_b_MHz": {"HSE06": -0.55, "DD-PBE0": -0.57, "r²SCAN": -0.58, "PBEsol": -0.47}, "principal_values_in_HSE06_MHz": [-17.2, -15.6, -15.4], "axis_of_b_in_HSE06": "0.00 -0.60 0.80"}, {"nucleus": "¹⁷O", "count": 2, "place_Å": "-2.07 -2.32 1.25", "from_the_nearest_atom_with_the_most_spin_Å": 2.86, "neighbours": "1 Si at 1.63 Å and 2 Hf at 2.11 to 2.28 Å", "spin_on_each_atom": {"HSE06": 0.018, "DD-PBE0": 0.017, "r²SCAN": 0.02, "PBEsol": 0.024}, "spin_in_its_sphere_in_HSE06": {"s": 0.001, "p": 0.014}, "isotropic_a_MHz": {"HSE06": -6.22, "DD-PBE0": -6.27, "r²SCAN": -7.14, "PBEsol": -5.24}, "core's_part_of_a_in_HSE06_MHz": 2.29, "axial_b_MHz": {"HSE06": -3.14, "DD-PBE0": -3.09, "r²SCAN": -3.58, "PBEsol": -3.98}, "principal_values_in_HSE06_MHz": [-12.5, -3.13, -3.04], "axis_of_b_in_HSE06": "0.61 0.59 -0.53", "quadrupole_coupling_eQVzz/h_MHz": {"HSE06": 2.77, "DD-PBE0": 2.76, "r²SCAN": 2.53, "PBEsol": 2.5}, "η_in_HSE06": 0.99}, {"nucleus": "¹⁷O", "count": 2, "place_Å": "1.99 0.95 0.61", "from_the_nearest_atom_with_the_most_spin_Å": 2.91, "neighbours": "1 Si at 1.64 Å, 1 Ti at 2.02 Å and 1 Hf at 2.30 Å", "spin_on_each_atom": {"HSE06": 0.015, "DD-PBE0": 0.014, "r²SCAN": 0.017, "PBEsol": 0.021}, "spin_in_its_sphere_in_HSE06": {"s": 0.001, "p": 0.012}, "isotropic_a_MHz": {"HSE06": -3.74, "DD-PBE0": -3.79, "r²SCAN": -4.68, "PBEsol": -2.69}, "core's_part_of_a_in_HSE06_MHz": 1.96, "axial_b_MHz": {"HSE06": -2.57, "DD-PBE0": -2.52, "r²SCAN": -2.97, "PBEsol": -3.38}, "principal_values_in_HSE06_MHz": [-8.88, -1.28, -1.06], "axis_of_b_in_HSE06": "0.34 0.93 0.15", "quadrupole_coupling_eQVzz/h_MHz": {"HSE06": -3.42, "DD-PBE0": -3.44, "r²SCAN": -3.18, "PBEsol": -2.98}, "η_in_HSE06": 0.68}, {"nucleus": "¹⁷O", "count": 2, "place_Å": "-1.21 0.98 -1.69", "from_the_nearest_atom_with_the_most_spin_Å": 2.75, "neighbours": "1 Si at 1.62 Å, 1 Hf at 2.09 Å and 1 Ti at 2.26 Å", "spin_on_each_atom": {"HSE06": 0.011, "DD-PBE0": 0.011, "r²SCAN": 0.014, "PBEsol": 0.019}, "spin_in_its_sphere_in_HSE06": {"s": 0.001, "p": 0.01}, "isotropic_a_MHz": {"HSE06": -3.99, "DD-PBE0": -4.0, "r²SCAN": -4.51, "PBEsol": -3.57}, "core's_part_of_a_in_HSE06_MHz": 1.66, "axial_b_MHz": {"HSE06": -2.36, "DD-PBE0": -2.3, "r²SCAN": -2.73, "PBEsol": -3.42}, "principal_values_in_HSE06_MHz": [-8.7, -1.69, -1.56], "axis_of_b_in_HSE06": "-0.30 0.77 -0.57", "quadrupole_coupling_eQVzz/h_MHz": {"HSE06": 3.19, "DD-PBE0": 3.19, "r²SCAN": 2.94, "PBEsol": 2.85}, "η_in_HSE06": 0.63}, {"nucleus": "¹⁷O", "count": 2, "place_Å": "1.22 -2.35 -2.40", "from_the_nearest_atom_with_the_most_spin_Å": 2.84, "neighbours": "1 Si at 1.62 Å and 2 Hf at 2.11 to 2.26 Å", "spin_on_each_atom": {"HSE06": 0.012, "DD-PBE0": 0.011, "r²SCAN": 0.014, "PBEsol": 0.018}, "spin_in_its_sphere_in_HSE06": {"p": 0.01}, "isotropic_a_MHz": {"HSE06": -1.83, "DD-PBE0": -1.87, "r²SCAN": -2.3, "PBEsol": -0.97}, "core's_part_of_a_in_HSE06_MHz": 1.71, "axial_b_MHz": {"HSE06": -2.41, "DD-PBE0": -2.36, "r²SCAN": -2.85, "PBEsol": -3.23}, "principal_values_in_HSE06_MHz": [-6.64, 0.64, 0.52], "axis_of_b_in_HSE06": "-0.07 0.63 0.77", "quadrupole_coupling_eQVzz/h_MHz": {"HSE06": -2.77, "DD-PBE0": -2.78, "r²SCAN": -2.56, "PBEsol": -2.42}, "η_in_HSE06": 0.98}], "agreement_between_methods": {"about": "Each is against HSE06. The overlap is 1 − Σ|s − s′|/Σ(|s| + |s′|) over all atoms, and is 1 where their spins are the same. The counts and the mean are over the shells above that have a principal value of 5 MHz or more in HSE06, and the mean is of the changes' sizes, in the principal value whose axis lies nearest to that of HSE06's largest. DD-PBE0 has nearly HSE06's share of exact exchange in this host, so their agreement is little test.", "DD-PBE0": {"overlap_of_the_atoms'_spins": 1.0, "shells_with_the_same_sign_of_a": "7 of 7", "same_strongest_shell": true, "mean_change_in_the_largest_principal_value_percent": 1}, "r²SCAN": {"overlap_of_the_atoms'_spins": 0.97, "shells_with_the_same_sign_of_a": "7 of 7", "same_strongest_shell": true, "mean_change_in_the_largest_principal_value_percent": 14}, "PBEsol": {"overlap_of_the_atoms'_spins": 0.91, "shells_with_the_same_sign_of_a": "7 of 7", "same_strongest_shell": true, "mean_change_in_the_largest_principal_value_percent": 12}}, "host_crystal": {"space_group": "I4_1/amd", "primitive_cell_Å": ["3.2906 3.2906 2.9854", "-3.2906 -3.2906 2.9854", "3.2906 -3.2906 -2.9854"], "supercell_matrix": [[3, 1, 1], [-1, 0, 2], [-2, -3, -2]], "nearest_image_Å": 13.7}, "run_times": ["a rough start in PBEsol or PBEsol+U, an HSE06 relaxation, and the couplings in HSE06 and then in the three other methods, in VASP (180 atoms): 16,006 s on 16 vCPUs (AMD EPYC)."]}